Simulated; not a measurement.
{"formula": "Cs3Pb2CdBr9", "space_group": "P-3m1", "property": "electric field gradients and quadrupole couplings", "method": {"name": "r²SCAN+rVV10", "program": "dft", "known_error": "In our tests on 74 crystals, 83 quadrupole couplings of various elements lay typically 10% from the measured ones, and within 25% four times in five, though small ones can be far off."}, "notes": ["The gradients are for atoms at rest. Vzz is the tensor's principal value of largest size. A coupling is the size of eQVzz/h, for the isotope's tabulated quadrupole moment Q (Stone, IAEA, INDC(NDS)-0833, 2021). A site's number counts its element's sites in the structure's order.", "Spin–orbit coupling is left out, which can move the gradients at and beside Pb. In our tests it moved some heavy elements' by next to nothing, and Bi's in Bi₂Se₃ by over half.", "We haven't compared a gradient at Pb with measurement, so the known error doesn't cover it.", "The remaining notes are on the crystal's structure and ground state.", "Without spin–orbit coupling, the gap in r²SCAN+rVV10 of a halide of Tl or Pb is typically about 10% too narrow.", "With spin–orbit coupling a gap in r²SCAN+rVV10 is usually too narrow, so it needn't be nearer the real one than the gap without."], "values": {"sites": {"Cs1": {"Vzz_1e21_V_per_m2": -0.61, "asymmetry": 0.0, "isotope": "133Cs", "quadrupole_coupling_size_MHz": 0.05, "highest_NQR_line_MHz": 0.011}, "Cs2": {"Vzz_1e21_V_per_m2": 0.36, "asymmetry": 0.0, "isotope": "133Cs", "quadrupole_coupling_size_MHz": 0.03, "highest_NQR_line_MHz": 0.006}, "Pb": {"Vzz_1e21_V_per_m2": -0.51, "asymmetry": 0.0}, "Cd": {"Vzz_1e21_V_per_m2": 0.035, "asymmetry": 0.0}, "Br1": {"Vzz_1e21_V_per_m2": 20.1, "asymmetry": 0.01, "Vzz_axis": "towards a neighbouring Pb", "isotope": "79Br", "quadrupole_coupling_size_MHz": 150, "highest_NQR_line_MHz": 74.9}, "Br2": {"Vzz_1e21_V_per_m2": 22.2, "asymmetry": 0.0, "Vzz_axis": "along its bonds to Cd and Pb", "isotope": "79Br", "quadrupole_coupling_size_MHz": 165, "highest_NQR_line_MHz": 82.7}}}, "structure": {"cell": {"a": 8.128, "c": 9.956}, "sites": [["Cs", "1a", 0, 0, 0], ["Cs", "2d", "1/3", "2/3", 0.3372], ["Pb", "2d", "1/3", "2/3", 0.8236], ["Cd", "1b", 0, 0, 0.5], ["Br", "3e", 0.5, 0, 0], ["Br", "6i", 0.1591, 0.8409, 0.6589]], "relaxed_in": "r²SCAN+rVV10", "starting_structure": "a calculated one from the Alexandria database"}, "ground_state": {"method": "r²SCAN+rVV10", "program": "dft", "energy_above_hull_meV_per_atom": 27, "magnetic_order": "none"}, "notes_on_the_results": {"notes": ["By Löwdin's projections, Br1's p orbital along the axis of Vzz holds 1.65 electrons, and the two across it 1.89 each on average; Br2's p orbital along the axis of Vzz holds 1.72 electrons, and the two across it 1.90 each on average. These counts move charge from anions to cations, so they compare only between sites with like neighbours, and to about 0.03 electron. In our tests such counts followed large changes of a gradient, but not always those of about 10%."]}, "run_times": {"this_property": ["r²SCAN+rVV10 single point with electric field gradients (15 atoms, 100 k-points): 19 s on 16 vCPUs (Intel Xeon).", "r²SCAN+rVV10 single point (15 atoms, 100 k-points): 11 s on 16 vCPUs (Intel Xeon).", "Together these used 8.0 vCPU-minutes."]}}